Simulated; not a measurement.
{"formula": "Sr5Zn2Bi", "space_group": "I4/mcm", "property": "orbital make-up of the electronic states", "method": {"name": "r²SCAN, with Löwdin's projections of the states", "program": "our DFT code", "known_error": "In our tests on 61 crystals, our DFT code and VASP agreed within 0.05 eV on a centre and 1 point on a share nine times in ten, but another choice of orbitals often changes a share by 10 to 60% of itself, and typically moves a centre by 0.1 eV, or by 0.3 for an early metal's d and 0.7 for a metal's p."}, "notes": ["Our DFT code projects the states on free atoms' orbitals, made orthogonal by Löwdin's method, and our own script averages over energy, so counts and shares are approximate.", "A shell's centre is the mean energy of the middle 80% of its filled states, over all its element's atoms, and its marks are the means around their 10% and 90% points. Its count includes its share of the bonds, so a formally empty shell has one too.", "In our tests against measurement (in arXiv:1505.05245 and arXiv:2007.11150), r²SCAN put the d states of Zn and Cd 1.6 to 3.2 eV too high.", "Energies are from the Fermi level, and states are counted down to −17 eV. A shell may have gaps between its marks, so its centre is a mean and needn't be a level. Weight in a distant band can pull a mark far out, and the centre too.", "Densities of states are of both spins, and are converged to about 5%, except beside narrow peaks and in dips. Those at the Fermi level are averaged over about 0.1 eV, so beside a steep edge they take in its tail.", "The rest of the states lies in shells that aren't named, such as most elements' outer s, or in no orbital, as between the atoms. Most metals' empty p shells aren't projected on, so their neighbours' counts and shares take in part of that weight.", "The empty d shell of Sr is projected on for the shares, and not for the counts.", "The d shell of Sr is wide enough to take in part of the neighbours' states, so its weight at the Fermi level can be too high.", "These states are calculated without spin–orbit coupling, which would split Bi 6p.", "The remaining notes are on the crystal's structure and ground state.", "r²SCAN can give a metal moments that are too large, or that the real one lacks, and can choose the wrong order."], "caution": "The crystal's structure or ground state is in some doubt; see the notes after the results.", "values": {"filled_shells": {"Zn 3d": {"electrons_per_atom": 10.0, "centre_eV": -7.15, "lower_mark_eV": -7.4, "upper_mark_eV": -7.0}, "Bi 6s": {"electrons_per_atom": 1.9, "centre_eV": -10.77, "lower_mark_eV": -10.8, "upper_mark_eV": -9.5}, "Bi 6p": {"electrons_per_atom": 4.9, "centre_eV": -2.3, "lower_mark_eV": -3.0, "upper_mark_eV": -0.9}}, "states_at_the_fermi_level_per_eV_per_atom": 0.71, "mean_states_per_eV_per_atom_in_ranges_from_the_fermi_level": {"−1.5 to 0 eV": 0.57, "−0.3 to 0 eV": 0.76, "0 to 0.3 eV": 0.62, "0 to 1.5 eV": 0.89}, "shares_at_the_fermi_level_percent": {"Sr 4d": 68, "Bi 6p": 3, "the rest": 29}, "states_at_the_fermi_level_per_eV_per_atom_of_its_element": {"Sr 4d": 0.77, "Zn 3d": 0.007, "Bi 6s": 0.01, "Bi 6p": 0.16}}, "structure": {"cell": {"a": 8.464, "c": 16.22}, "sites": [["Sr", "4c", 0, 0, 0], ["Sr", "16l", 0.1715, 0.6715, 0.1434], ["Zn", "8h", 0.3919, 0.8919, 0], ["Bi", "4a", 0, 0, 0.25]], "relaxed_in": "r²SCAN", "starting_structure": "a calculated one from the Alexandria database"}, "ground_state": {"method": "r²SCAN", "program": "our DFT code", "energy_above_hull_meV_per_atom": 24, "magnetic_order": "ferromagnetic", "kind_of_order_is_decided_in_this_method": false}, "notes_on_the_results": {"notes": ["Within 1.5 eV of the Fermi level the density of states, per eV and atom and averaged over about 0.1 eV, is highest (1.50) at +1.45 eV. Within 1.5 eV of the Fermi level it is lowest (0.21) at the lower end of that range.", "The remaining notes are on the crystal's structure and ground state.", "The magnetic order is undecided, since the lowest states are too close to rank with confidence."]}, "run_times": {"this_property": ["Our DFT code, r²SCAN single point with density of states, 4 runs (16 atoms, 9×9×9 k-mesh for the density of states, spin-polarised): from 81 s (5×5×5 k-mesh) to 4.2 min (7×7×7 k-mesh) on 16 vCPUs, summing to 10 min.", "Of these, the runs added for the analysis of the shells (methods run: r²SCAN) used 72 vCPU-minutes.", "Of these, the runs added for the analysis of the Fermi level (methods run: r²SCAN) used 92 vCPU-minutes.", "A calculation may also rest on runs that weren't added for it."]}}